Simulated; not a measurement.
{"formula": "CaLa3Pt8", "space_group": "R3m", "property": "optical response and colour of a metal", "method": {"name": "r²SCAN", "program": "dft", "known_error": "In our tests on 21 metals, its reflectance near 633 nm missed the measured one by 4 percentage points in the median, but by 19 to 28 in copper, TiN and AuAl₂, and in an earlier test by 38 in VN."}, "notes": ["The spectrum is that of independent particles, without local fields or spin–orbit coupling. The free electrons' damping isn't calculated, but taken as 0.1 eV. The transitions between bands are smeared by 0.1 eV, and their lifetimes, which would smooth peaks and dips, are left out.", "A reflectance is a flat surface's at normal incidence, and the colour is that of its mirror reflection in daylight. They and ε are means over polarisations. The film is free-standing and has that mean ε, and the sunlight is AM1.5G. The sphere is far smaller than the wavelength, and a value for a range is a mean over photon energy. The dip is the lowest clear local minimum from 390 to 750 nm, and its place is only rough.", "r²SCAN misplaces the f levels of La, so the transitions from or to them are unreliable.", "The lowest plasmon is taken as the first energy at which ε₁ rises through zero with an ε₂ under 2, or under 5 if that zero is sharp. The strongest peak of energy loss can lie far higher. Over 8 eV ε₁ often grazes zero, so the plasmon can be many eV wide, and another zero could have counted. Its energy hasn't been tested against measurement."], "structure": {"cell": {"a": 5.502, "c": 26.968}, "sites": [["Ca", "3a", 0, 0, 0], ["La", "3a", 0, 0, 0.1234], ["La", "3a", 0, 0, 0.5025], ["La", "3a", 0, 0, 0.6291], ["Pt", "3a", 0, 0, 0.3142], ["Pt", "3a", 0, 0, 0.8138], ["Pt", "9b", 0.1662, 0.8338, 0.3968], ["Pt", "9b", 0.1664, 0.8336, 0.8976]], "relaxed_in": "r²SCAN", "starting_structure": "a calculated one from the Alexandria database"}, "values": {"unscreened_plasma_energy_of_free_electrons_eV": 3.29, "polarisation_of_plasmon_and_onset": "none, as they are those of the mean ε", "lowest_plasmon_eV": 12.06, "interband_onset_eV": null, "reflectance_percent": {"450 nm": 51, "550 nm": 53, "633 nm": 59, "650 nm": 60}, "permittivity_at_633_nm": {"ε1": -4.2, "ε2": 22}, "dip_in_reflectance": {"wavelength_nm": 490, "reflectance_percent": 49}, "interband_ε2": {"0.5 eV": 52, "0.75 eV": 55, "1 eV": 44, "1.25 eV": 26, "1.5 eV": 29, "2 eV": 20, "3 eV": 17, "5 eV": 8.7}, "plasmonic_quality_−ε1/ε2_at_633_nm": 0.19, "colour_CIELAB": {"L*": 78, "a*": 4, "b*": 2, "C*": 5}, "sunlight_absorbed_by_an_opaque_piece_percent": 41, "daylight_through_a_10_nm_film_percent": 24, "width_of_hyperbolic_range_eV": 0.0, "absorption_of_a_small_sphere_in_water_um2_per_um3": {"400 to 700 nm": 14, "700 to 1350 nm": 4.5}, "mean_interband_ε2_from_800_to_2500_nm": 41}, "ground_state": {"method": "r²SCAN", "program": "dft", "energy_above_hull_meV_per_atom": 2, "magnetic_order": "none"}, "notes_on_the_results": {"notes": ["The mean ε₁ first rises through zero at 0.54 eV, but with an ε₂ of 61 that is too damped to count as a plasmon. The lowest zero that is sharp, or has little loss, is the plasmon at 12.06 eV.", "Up to 8 eV, the mean ε₂ of the transitions between bands has a local peak of 34 at 1.6 eV. It is already over 1 at 0.3 eV, the lowest energy that is looked at, so no onset is given. A clear window, in which it stays under 1 just above the plasmon, is looked for only where the plasmon lies under 5 eV.", "The absorption of a small sphere of it in water has no strong, clear peak between 0.5 and 5 eV, but rises to 58 μm² per μm³ by 5 eV. The sphere's plasmon needs ε₁ near −3.5 and a small ε₂.", "From 2.37 eV to 2.43 eV, ε₁ is negative for one polarisation and positive for another, and that is the widest of several such stretches. But to count as hyperbolic it has to be larger in size than ε₂ in both, and no such range is 0.05 eV wide. Within that stretch it comes nearest at 2.39 eV, where ε is −0.46 + 17i across c and 0.35 + 16i along c."]}, "run_times": {"this_property": ["r²SCAN single point with independent-particle optics (12 atoms, 256 k-points, 243 bands, k·p interpolation between the k-points): 3.6 min on 4 vCPUs (AMD EPYC)."]}}